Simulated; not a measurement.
{"formula": "Ag2MgGeS4", "space_group": "I-4", "property": "Seebeck coefficient against doping and temperature", "of": {"carriers": "electrons"}, "method": {"name": "Boltzmann equation at a constant relaxation time, on r²SCAN's bands with spin–orbit coupling", "program": "The DFT code and BoltzTraP2 26.3.1"}, "notes": ["BoltzTraP2 interpolated the bands from 226 k-points that symmetry leaves distinct, and misses further points near the edges by about 1 meV.", "Each mass is that of one parabolic band with as many electrons and the same conductivity or Seebeck coefficient.", "The values without an axis are for grains of all orientations side by side.", "While one sign of carrier conducts, the coefficient depends on how the relaxation time changes with energy, and not on its length. The second set of values has scattering in proportion to the density of states, which in doped crystals missed measurements by more, nearly always falling short, and sometimes had the wrong sign.", "Doping only moves the Fermi level in the static crystal's bands, which is crude at 10²¹ per cm³. Phonon drag and polarons are left out, and whether the crystal can be so doped or so heated isn't calculated.", "The remaining notes are on the crystal's structure and ground state.", "r²SCAN puts Cu's and Ag's filled d levels too high, so such a compound's gap is typically 0.6 to 1.1 eV too narrow, and can close."], "caution": "Some of these results are doubtful; see the notes after them.", "structure": {"cell": {"a": 5.754, "c": 10.812}, "sites": [["Ag", "2a", 0, 0, 0], ["Ag", "2c", 0, 0.5, 0.25], ["Mg", "2b", 0, 0, 0.5], ["Ge", "2d", 0, 0.5, 0.75], ["S", "8g", 0.217, 0.2689, 0.6314]], "relaxed_in": "r²SCAN", "starting_structure": "a calculated one, made by putting other elements into a structure from the Materials Project or the Crystallography Open Database and relaxing it with the learned potential PET-OMat"}, "values": {"net_doping_per_cm3": [1e+18, 1e+19, 1e+20, 1e+21], "seebeck_coefficient_microvolt_per_K": {"300 K": [-306, -131, -36, null], "600 K": [-398, -209, -75, null], "900 K": [-460, -268, -120, null]}, "seebeck_coefficient_with_scattering_by_density_of_states_microvolt_per_K": {"300 K": [-254, -90, -11, null], "600 K": [-341, -155, -23, null], "900 K": [-394, -201, -42, null]}, "seebeck_coefficient_by_axis_microvolt_per_K": {"a": {"300 K": [-306, -131, -36, null], "600 K": [-398, -209, -76, null], "900 K": [-462, -270, -124, null]}, "c": {"300 K": [-306, -130, -36, null], "600 K": [-398, -209, -72, null], "900 K": [-457, -264, -110, null]}}, "conductivity_over_relaxation_time_1e18_per_ohm_m_s": {"300 K": [0.12, 1.1, 8.6, null], "600 K": [0.11, 1.0, 8.3, null], "900 K": [0.096, 0.93, 7.5, null]}, "conductivity_over_relaxation_time_by_axis_1e18_per_ohm_m_s": {"a": {"300 K": [0.12, 1.1, 8.7, null], "600 K": [0.11, 1.0, 8.3, null], "900 K": [0.096, 0.93, 7.6, null]}, "c": {"300 K": [0.12, 1.1, 8.6, null], "600 K": [0.11, 1.0, 8.2, null], "900 K": [0.095, 0.92, 7.3, null]}}, "fermi_level_above_the_conduction_band_bottom_eV": {"300 K": [-0.02, 0.06, 0.29, null], "600 K": [-0.11, 0.03, 0.27, null], "900 K": [-0.22, -0.03, 0.24, null]}, "conductivity_mass_in_electron_masses": {"300 K": [0.24, 0.25, 0.33, null], "600 K": [0.26, 0.27, 0.34, null], "900 K": [0.29, 0.3, 0.38, null]}, "seebeck_mass_in_electron_masses": {"300 K": [0.23, 0.23, 0.26, null], "600 K": [0.24, 0.24, 0.28, null], "900 K": [0.26, 0.26, 0.32, null]}, "highest_power_factor_over_relaxation_time_1e10_W_per_m_K2_s": {"300 K": 2.1, "600 K": 8.8, "900 K": 18}, "doping_at_that_power_factor_per_cm3": {"300 K": 3e+20, "600 K": 4e+20, "900 K": 5e+20}, "seebeck_coefficient_at_that_power_factor_microvolt_per_K": {"300 K": -33, "600 K": -65, "900 K": -89}, "with_a_coefficient_of_at_least_100_microvolt_per_K": {"highest_power_factor_over_relaxation_time_1e10_W_per_m_K2_s": {"300 K": 1.9, "600 K": 5.1, "900 K": 13}, "doping_at_that_power_factor_per_cm3": {"300 K": 1e+19, "600 K": 3e+19, "900 K": 2e+20}, "seebeck_coefficient_at_that_power_factor_microvolt_per_K": {"300 K": -133, "600 K": -136, "900 K": -101}}, "gap_of_these_bands_eV": 1.72}, "ground_state": {"method": "r²SCAN", "program": "dft", "energy_above_hull_meV_per_atom": 3, "magnetic_order": "none"}, "notes_on_the_results": {"notes": ["The bands have a gap of 1.72 eV, against a gap of 1.74 eV without spin–orbit coupling.", "Within 0.3 eV of their bottom, the conduction bands have minima at Γ (one valley).", "A null Seebeck coefficient at one doping is where the Fermi level would lie over 0.5 eV beyond the gap, which wasn't calculated.", "The highest power factor is sought among the dopings of 10¹⁷ to 10²¹ per cm³ that give the coefficient the carriers' own sign, and leave the Fermi level within 0.5 eV of the gap. At 300, 600 and 900 K it is still rising at one of those limits. At 300, 600 and 900 K its coefficient is under 100 μV/K in size, so the carriers' own conduction of heat would leave a poor thermoelectric."], "on_the_method": {"known_error": "In our only tests with gaps over 1 eV in r²SCAN, on three oxides and TiCoSb, whose gaps reach 2.2 eV, it fell short of all 14 measured coefficients, typically by a third."}}, "run_times": {"this_property": ["r²SCAN+SOC single point with band energies, 3 runs (8 atoms, 4×4×4 k-mesh): from 15 s (bands at 39 k-points) to 32 s (bands at 169 k-points) on 16 vCPUs (AMD EPYC), summing to 64 s.", "BoltzTraP2, band interpolation and Boltzmann transport (8 atoms, 14 bands, 226 irreducible k-points): 6 s on 4 vCPUs (AMD EPYC).", "BoltzTraP2, band interpolation and search for valleys (8 atoms, 14 bands, 226 irreducible k-points): 3 s on 4 vCPUs (AMD EPYC).", "Together these used 18 vCPU-minutes."]}}